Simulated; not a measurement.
{"formula": "MgNiO2", "space_group": "P4/mmm", "property": "electric field gradients and quadrupole couplings", "method": {"name": "r²SCAN+U (U = 2.4 eV on Ni)", "program": "our DFT code", "known_error": "In our tests on 74 crystals, none a known magnet or with a U, 83 quadrupole couplings lay typically 10% from the measured ones, but small ones can be far off, and in four salts with nearly degenerate d orbitals Fe's Mössbauer splittings were mostly 1.6 to 3 times too large."}, "notes": ["The gradients are for atoms at rest. Vzz is the tensor's principal value of largest size. A coupling is the size of eQVzz/h, for the isotope's tabulated quadrupole moment Q (Stone, IAEA, INDC(NDS)-0833, 2021). A site's number counts its element's sites in the structure's order.", "The gradient at Ni is less sure than the known error says. In our repeats of gradients over 0.3 × 10²¹ V/m² that passed our other checks, our DFT code's and VASP's sizes differed by over a quarter at 17 of 48 sites of Ni and 12 of 44 of Ir, against 4% of all others.", "The gradients are those of the magnetic state, whose order, uneven filling of the orbitals or slight distortion can give a site a gradient or an asymmetry that the structure's symmetry forbids. Where it makes a site's atoms differ, the largest is given. An NQR line leaves out the hyperfine field of that order, which would split it.", "The remaining notes are on the crystal's structure and ground state.", "In our tests on oxides of divalent Mn or Ni, the gap in r²SCAN with a U was mostly too narrow, by up to 1.8 eV.", "r²SCAN+U can choose the wrong magnetic order, or give one to a crystal that really has none."], "values": {"sites": {"Mg": {"Vzz_1e21_V_per_m2": 0.051, "asymmetry": 0.13, "Vzz_axis": "along c (towards a neighbouring O)", "isotope": "25Mg", "quadrupole_coupling_size_MHz": 0.244, "highest_NQR_line_MHz": 0.073}, "Ni": {"Vzz_1e21_V_per_m2": -0.46, "asymmetry": 0.03, "isotope": "61Ni", "quadrupole_coupling_size_MHz": 1.79, "highest_NQR_line_MHz": 0.894}, "O1": {"Vzz_1e21_V_per_m2": -5.25, "asymmetry": 0.04, "isotope": "17O", "quadrupole_coupling_size_MHz": 3.25, "highest_NQR_line_MHz": 0.974}, "O2": {"Vzz_1e21_V_per_m2": 5.28, "asymmetry": 0.0, "isotope": "17O", "quadrupole_coupling_size_MHz": 3.27, "highest_NQR_line_MHz": 0.98}}}, "structure": {"cell": {"a": 2.963, "c": 4.182}, "sites": [["Mg", "1a", 0, 0, 0], ["Ni", "1d", 0.5, 0.5, 0.5], ["O", "1b", 0, 0, 0.5], ["O", "1c", 0.5, 0.5, 0]], "relaxed_in": "r²SCAN+U (U = 2.4 eV on Ni)", "starting_structure": "a calculated one from the Open Quantum Materials Database"}, "ground_state": {"method": "r²SCAN+U", "program": "our DFT code", "energy_above_hull_meV_per_atom": 0, "magnetic_order": "antiferromagnetic"}, "run_times": {"this_property": ["Our DFT code, r²SCAN+U single point with electric field gradients (8 atoms, 540 k-points, spin-polarised): 21 s on 4 vCPUs (Intel Xeon)."]}}